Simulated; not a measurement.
{"formula": "YCl3", "space_group": "C2/m", "property": "relaxed structure and ground state", "method": {"name": "r²SCAN", "program": "dft", "in_general": "The crystal is relaxed with density functional theory in a plane-wave PAW code, using r²SCAN, a meta-GGA functional, with spin. DFT starts from a learned potential's guess (PET-MAD or PET-OMat) where that lies near the starting structure, and from the starting structure too where the guess goes far. A few collinear magnetic orders are tried wherever a moment survives, and the relaxation keeps the starting symmetry unless such an order lowers it. All this is at 0 K, for perfectly ordered crystals, without zero-point energy, spin–orbit coupling, a Hubbard U or long-range dispersion forces."}, "values": {"volume_Å3_per_atom": 32.09, "density_g_per_cm3": 2.53, "formation_energy_eV_per_atom": -2.627, "cohesive_energy_eV_per_atom": 4.63, "band_gap_eV": 5.3, "least_direct_gap_eV": 5.38, "magnetic_order": "none"}, "structure": {"cell": {"a": 6.931, "b": 11.968, "c": 6.586, "beta": 109.97}, "sites": [["Y", "4g", 0, 0.1665, 0], ["Cl", "4i", 0.208, 0, 0.2415], ["Cl", "8j", 0.24, 0.1828, 0.7626]], "relaxed_in": "r²SCAN", "starting_structure": "a measured one from the Crystallography Open Database", "before_relaxation": {"space_group": "C2/m", "cell": {"a": 6.92, "b": 11.94, "c": 6.44, "beta": 111}, "sites": [["Y", "4g", 0, 0.166, 0], ["Cl", "4i", 0.211, 0, 0.247], ["Cl", "8j", 0.229, 0.179, 0.76]]}}, "measured": ["Measured at an unlisted temperature: a = 6.920 Å, b = 11.940 Å, c = 6.440 Å and β = 111.00° (Templeton and Carter, Journal of Physical Chemistry 58, 940, 1954; COD 1528118). The relaxed volume is 3.4% larger. In the measured cell, the relaxed fractional coordinates put every atom within 0.09 Å of its measured place."], "notes_on_the_results": {"notes": ["Relaxed YCl₃: space group C2/m, 8 atoms in the primitive cell, 32.09 Å³ per atom, 2.53 g/cm³", "Neighbours: Y has 6 Cl at 2.65 Å [YCl₆ octahedron, angles 82 to 95°]. Cl1 has 2 Y at 2.65 Å (98° apart). Cl2 has 2 Y at 2.65 Å (98° apart). The shortest Y–Y distance is 3.99 Å.", "The strongest bonds, judged by their lengths, form layers, and the shortest contact between those is Cl–Cl at 3.86 Å.", "Formation energy: −2.627 eV per atom, from hcp Y (space group P6_3/mmc, ferromagnetic in r²SCAN, unlike the real metal; the moments lower it by about 40 meV per atom) and Cl₂ molecules.", "Cohesive energy: 4.63 eV per atom, from free atoms. The elements' own are Y 4.12, Cl 1.30. The calculated values leave out spin–orbit coupling, which lowers the cohesive energy of this crystal by 0.04 eV per atom, to 4.59. That estimate has only the changes in the elements' own cohesive energies.", "Magnetism: no moments survive from a start with parallel spins.", "Band gap (r²SCAN): 5.30 eV, indirect, from Γ to the zone-boundary point k = (0, 1, 0). The least direct gap is 5.38 eV, at the zone-boundary point k = (0, 1, 0). Here k is in the reciprocal axes of the conventional cell."]}, "run_times": {"this_calculation": ["r²SCAN single point (8 atoms, 36 k-points, spin-polarised): 12 s on 4 vCPUs (AMD EPYC).", "r²SCAN relaxation (8 atoms, 36 k-points, 6 steps): 11 s on 4 vCPUs (AMD EPYC).", "r²SCAN relaxation (8 atoms, 180 k-points, 2 steps): 17 s on 16 vCPUs (Intel Xeon).", "r²SCAN single point with band energies, 2 runs (8 atoms, 36 k-points): 6 s (bands at 11 k-points) and 18 s (bands at 97 k-points) on 4 vCPUs (AMD EPYC).", "Together these used 7.7 vCPU-minutes."]}}